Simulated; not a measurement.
{"formula": "Y3Cu4Ge2", "space_group": "P-62m", "property": "electric field gradients and quadrupole couplings", "method": {"name": "r²SCAN", "program": "dft", "known_error": "In our tests on 74 crystals, 83 quadrupole couplings of various elements lay typically 10% from the measured ones, and within 25% four times in five, though small ones can be far off."}, "notes": ["The gradients are for atoms at rest. Vzz is the tensor's principal value of largest size. A coupling is the size of eQVzz/h, for the isotope's tabulated quadrupole moment Q (Stone, IAEA, INDC(NDS)-0833, 2021). A site's number counts its element's sites in the structure's order."], "caution": "Some of these results are doubtful; see the notes after them.", "values": {"sites": {"Y": {"Vzz_1e21_V_per_m2": 4.18, "asymmetry": 0.72}, "Cu1": {"Vzz_1e21_V_per_m2": -3.92, "asymmetry": 0.0, "Vzz_axis": "along c", "isotope": "63Cu", "quadrupole_coupling_size_MHz": 20.8, "highest_NQR_line_MHz": 10.4}, "Cu2": {"Vzz_1e21_V_per_m2": 1.48, "asymmetry": 0.32, "Vzz_axis": "along c", "isotope": "63Cu", "quadrupole_coupling_size_MHz": 7.88, "highest_NQR_line_MHz": 4.01}, "Ge": {"Vzz_1e21_V_per_m2": -10.8, "asymmetry": 0.0, "isotope": "73Ge", "quadrupole_coupling_size_MHz": 51.1, "highest_NQR_line_MHz": 8.51}}}, "structure": {"cell": {"a": 6.81, "c": 4.102}, "sites": [["Y", "3f", 0.4066, 0, 0], ["Cu", "1a", 0, 0, 0], ["Cu", "3g", 0.7692, 0, 0.5], ["Ge", "2d", "1/3", "2/3", 0.5]], "relaxed_in": "r²SCAN", "starting_structure": "a calculated one from the Alexandria database"}, "ground_state": {"method": "r²SCAN", "program": "dft", "energy_above_hull_meV_per_atom": 56, "magnetic_order": "none"}, "notes_on_the_results": {"notes": ["By Löwdin's projections, Cu1's d orbitals hold 9.73 electrons, and dxy + dx²−y² − (dxz + dyz)/2 − dz² is −0.02, with z along the axis of Vzz; Cu2's d orbitals hold 9.72 electrons, and dxy + dx²−y² − (dxz + dyz)/2 − dz² is 0.00, with z along the axis of Vzz. These counts move charge from anions to cations, so they compare only between sites with like neighbours, and to about 0.03 electron. A positive imbalance makes Vzz more positive, but uneven p orbitals, which aren't counted, often outweigh it.", "At Y and Ge, a coarser mesh of k-points may change the gradient by up to a quarter, or by 0.04 × 10²¹ V/m² where it is small."]}, "run_times": {"this_property": ["r²SCAN single point with electric field gradients (9 atoms, 2,880 k-points): 26 s on 16 vCPUs (AMD EPYC).", "r²SCAN single point with electric field gradients (9 atoms, 1,600 k-points): 53 s on 4 vCPUs (AMD EPYC).", "r²SCAN single point (9 atoms, 768 k-points): 42 s on 4 vCPUs (AMD EPYC).", "Together these used 13 vCPU-minutes."]}}